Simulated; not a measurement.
{"formula": "AgVCl5", "space_group": "C2/c", "property": "refractive index and optical absorption", "method": {"name": "r²SCAN+U+rVV10 by independent particles, moved to HSE06's gap, without excitons, local fields, phonons or spin–orbit coupling", "program": "dft", "known_error": "We have no test on magnets, and in our tests on 54 other crystals with direct gaps over 1.2 eV, it missed the refractive index measured below the gap by 3% on average."}, "notes": ["HSE06 can hold up moments and open a false gap in a compound that is really a metal, as many with one d electron or a mixed valence are.", "The onsets share the error of HSE06's gap. In our tests on 44 magnetic insulators of 3d metals, HSE06 missed the measured gap, mostly an edge of absorption, by 0.7 eV on average, and was usually too wide.", "The remaining notes are on the crystal's structure and ground state.", "In our tests on five chlorides and bromides, the gap in r²SCAN with a U was up to 1.5 eV too narrow.", "r²SCAN+U+rVV10 can choose the wrong magnetic order, or give one to a crystal that really has none.", "A U can give moments to a compound with one d electron that really has none, as it does the metal SrVO₃, and VO₂, whose ions really pair."], "caution": "Some of these results are doubtful; see the notes after them.", "values": {"refractive_index_at_long_wavelengths": 1.96, "electronic_permittivity": 3.85, "refractive_index_at_589_nm": 2.1, "refractive_index_at_589_nm_by_polarisation": {"along b": 2.04, "at 4° from c": 2.06, "nearly perpendicular to the bc plane": 2.2}, "birefringence_at_long_wavelengths": 0.027, "birefringence_at_589_nm": 0.155, "abbe_number": null, "onset_of_direct_absorption_at_1_per_μm_eV": 1.68, "onset_above_band_gap_eV": 0.05, "onset_of_direct_absorption_at_10_per_μm_eV": 3.14, "direct_absorption_at_589_nm_per_μm": 2.0, "efficiency_of_an_ideal_solar_cell_0.5_μm_thick_by_direct_absorption_percent": 26.3}, "structure": {"cell": {"a": 9.352, "b": 16.455, "c": 6.088, "beta": 120.06}, "sites": [["Ag", "4a", 0, 0, 0], ["V", "4e", 0, 0.3554, 0.25], ["Cl", "4e", 0, 0.8893, 0.25], ["Cl", "8f", 0.1335, 0.2823, 0.126], ["Cl", "8f", 0.1792, 0.432, 0.5491]], "relaxed_in": "r²SCAN+U+rVV10 (U = 1 eV on V)", "starting_structure": "a calculated one from the Alexandria database"}, "ground_state": {"method": "r²SCAN+U+rVV10", "program": "dft", "energy_above_hull_meV_per_atom": 97, "magnetic_order": "ferromagnetic", "kind_of_order_is_decided_in_this_method": false}, "notes_on_the_results": {"notes": ["Every transition is moved up by 1.02 eV, which makes the least direct gap 1.68 eV, as in HSE06. The band gap in HSE06 is 1.63 eV, and without phonons nothing is absorbed between the two.", "The transition across r²SCAN+U+rVV10's least direct gap, at Γ, is weak: its Kane energy 2|p|²/m is 0.13 eV, as a mean over polarisations. No transition at that point up to 3.0 eV higher has a mean Kane energy of 1 eV.", "Some polarisation reaches 1 per μm at 1.68 eV, and at 1.84 eV all of them do, a spread of 0.16 eV. The first polarisation lies at 12° from c and the last at 55° from a, 77° apart.", "Up to 9 eV, the mean ε₂, smoothed by 0.1 eV, has 8 peaks, of which the lowest in energy and the most prominent are 0.96 at 2.3 eV, 2.8 at 3.9 eV, 2.9 at 4.9 eV and 3.0 at 6.5 eV.", "Light of 589 nm lies above the direct gap, so the index there is the real part of a complex one, which we haven't tested and which can change fast with the wavelength. The mean index doesn't rise from 656 nm to 486, where it is 2.11 and 1.98, so it has no Abbe number.", "Sunlight (AM1.5G) offers 24.7 mA/cm² above the band gap of 1.63 eV, of which a film 500 nm thick on a mirror, with no reflection at its front, absorbs 21.5. With only the radiative loss of a perfect absorber with that gap, a film's efficiency would be 26.3%. That is as uncertain as the absorption near the edge.", "The shift exceeds the gap that it corrects, so the strength of the absorption near the edge is uncertain. Where that absorption is strong, the index is uncertain too, even at long wavelengths. In a magnet one shift for all transitions is crude, and those within an ion's own shell, which colour many such crystals, are missing. Local fields would lower the index and the absorption most for light polarised perpendicular to its chains.", "The remaining notes are on the crystal's structure and ground state.", "The crystal's relaxation moved far from the starting structure.", "The magnetic order is undecided, since the lowest states are too close to rank with confidence.", "The gap depends on the order: in r²SCAN+U+rVV10 and on the same k-points, another state, with opposed spins and no net moment, has a gap that is 0.09 eV wider."]}, "run_times": {"this_property": ["HSE06 single point with band energies (14 atoms, 24 k-points, bands at 6 k-points, spin-polarised): 35 s on 16 vCPUs (AMD EPYC).", "r²SCAN+U+rVV10 single point with independent-particle optics (14 atoms, 90 k-points, 150 bands, k·p interpolation between the k-points, spin-polarised): 82 s on 16 vCPUs (Intel Xeon).", "r²SCAN+U+rVV10 single point with independent-particle optics (14 atoms, 90 k-points, 1 k-point for the optics, 33 empty bands, spin-polarised): 83 s on 16 vCPUs (Intel Xeon).", "Together these used 53 vCPU-minutes."]}}